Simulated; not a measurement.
{"formula": "Hf2ZrO", "space_group": "Pnna", "property": "optical response and colour of a metal", "method": {"name": "r²SCAN", "program": "dft", "known_error": "In our tests on 21 metals, its reflectance near 633 nm missed the measured one by 4 percentage points in the median, but by 19 to 28 in copper, TiN and AuAl₂, and in an earlier test by 38 in VN."}, "notes": ["The spectrum is that of independent particles, without local fields or spin–orbit coupling. The free electrons' damping isn't calculated, but taken as 0.1 eV. The transitions between bands are smeared by 0.1 eV, and their lifetimes, which would smooth peaks and dips, are left out.", "A reflectance is a flat surface's at normal incidence, and the colour is that of its mirror reflection in daylight. They and ε are means over polarisations. The film is free-standing and has that mean ε, and the sunlight is AM1.5G. The sphere is far smaller than the wavelength, and a value for a range is a mean over photon energy.", "The lowest plasmon is taken as the first energy at which ε₁ rises through zero with an ε₂ under 2, or under 5 if that zero is sharp. The strongest peak of energy loss can lie far higher. Over 8 eV ε₁ often grazes zero, so the plasmon can be many eV wide, and another zero could have counted. Its energy hasn't been tested against measurement."], "caution": "The crystal's structure or ground state is in some doubt; see the notes after the results.", "values": {"unscreened_plasma_energy_of_free_electrons_eV": 2.91, "least_unscreened_plasma_energy_over_polarisations_eV": 1.8, "polarisation_of_plasmon_and_onset": "along b", "lowest_plasmon_eV": 15.74, "interband_onset_eV": null, "reflectance_percent": {"450 nm": 49, "550 nm": 50, "633 nm": 50, "650 nm": 50}, "permittivity_at_633_nm": {"ε1": 4.6, "ε2": 19}, "interband_ε2": {"0.5 eV": 28, "0.75 eV": 22, "1 eV": 26, "1.25 eV": 24, "1.5 eV": 25, "2 eV": 19, "3 eV": 14, "5 eV": 8.1}, "colour_CIELAB": {"L*": 76, "a*": 0, "b*": 1, "C*": 1}, "sunlight_absorbed_by_an_opaque_piece_percent": 48, "daylight_through_a_10_nm_film_percent": 25, "width_of_hyperbolic_range_eV": 0.0, "absorption_of_a_small_sphere_in_water_um2_per_um3": {"400 to 700 nm": 14, "700 to 1350 nm": 4.6}, "mean_interband_ε2_from_800_to_2500_nm": 24}, "structure": {"cell": {"a": 5.562, "b": 5.134, "c": 9.788}, "sites": [["Hf", "8e", 0.0781, 0.2402, 0.0814], ["Zr", "4d", 0.5859, 0.25, 0.25], ["O", "4c", 0.25, 0, 0.5777]], "relaxed_in": "r²SCAN", "starting_structure": "a calculated one from the Alexandria database"}, "ground_state": {"method": "r²SCAN", "program": "dft", "energy_above_hull_meV_per_atom": 15, "magnetic_order": "none"}, "notes_on_the_results": {"notes": ["The free electrons' plasma energy is 2.91 eV (1.8 along a, 4.1 along b and 2.3 along c). The plasmon is given for light polarised along b, where the crystal conducts best. That polarisation's ε₁ first rises through zero at 1.28 eV, but with an ε₂ of 23 that is too damped to count as a plasmon. The lowest zero that is sharp, or has little loss, is the plasmon at 15.74 eV.", "For light polarised along b, the ε₂ of the transitions between bands is already over 1 at 0.3 eV, the lowest energy that is looked at, so no onset is given. A clear window, in which it stays under 1 just above the plasmon, is looked for only where the plasmon lies under 5 eV.", "At 633 nm, by axis, ε is 7.8 + 18i along a, −0.87 + 19i along b and 6.9 + 19i along c. Depending on the polarisation, it reflects 47% along a, 54% along b and 49% along c, a contrast of 7 points.", "The absorption of a small sphere of it in water has no strong, clear peak between 0.5 and 5 eV, but rises to 63 μm² per μm³ by 5 eV. The sphere's plasmon needs ε₁ near −3.5 and a small ε₂.", "From 2.66 eV to 4.39 eV, ε₁ is negative for one polarisation and positive for another, and that is the widest of several such stretches. But to count as hyperbolic it has to be larger in size than ε₂ in both, and no such range is 0.05 eV wide. Within that stretch it comes nearest at 4.03 eV, where ε is 1.2 + 10i along a, −1.0 + 8.7i along b and −0.04 + 12i along c.", "The remaining notes are on the crystal's structure and ground state.", "Another structure of this formula, one from Alexandria in space group Cc, lies 8 meV per atom below the crystal."]}, "run_times": {"this_property": ["r²SCAN single point with independent-particle optics (16 atoms, 216 k-points, 287 bands, k·p interpolation between the k-points): 5.1 min on 4 vCPUs (AMD EPYC)."]}}